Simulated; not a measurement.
{"formula": "AgTi2(AsO4)3", "space_group": "R-3c", "property": "spin–orbit splittings at the band edges", "method": {"name": "r²SCAN with spin–orbit coupling", "program": "dft", "known_error": "In our tests on 11 semiconductors with no atom heavier than tellurium, r²SCAN's split-off energies were typically 5% under the measured ones (in Carrier and Wei, arXiv:cond-mat/0403409), while its gaps are usually too narrow, and its spin splittings have had only one test against measurement (Sakano et al., arXiv:1205.3005)."}, "notes": ["The bands, and so the gap, were made self-consistent with spin–orbit coupling, with no atom moved.", "The crystal has an inversion, which with time reversal keeps every level twofold, so no band's spins are split.", "Coordinates of k are in the reciprocal axes of the conventional cell.", "The remaining notes are on the crystal's structure and ground state.", "r²SCAN puts Cu's and Ag's filled d levels too high, so such a compound's gap is typically 0.8 to 1.5 eV too narrow, and can close."], "values": {"r²SCAN_gap_without_the_coupling_eV": 2.15, "r²SCAN_gap_with_the_coupling_eV": 2.06, "valence_top_at": "Γ", "conduction_bottom_at": "near k = (0.08, 0.08, 0)", "valence_spin_splitting_meV": 0, "valence_spin_splitting_coefficient_α_eV_Å": 0, "conduction_spin_splitting_meV": 0, "conduction_spin_splitting_coefficient_α_eV_Å": 0}, "structure": {"cell": {"a": 8.881, "c": 22.561}, "sites": [["Ag", "6b", 0, 0, 0], ["Ti", "12c", 0, 0, 0.1439], ["As", "18e", 0.2855, 0, 0.25], ["O", "36f", 0.0281, 0.1933, 0.1892], ["O", "36f", 0.0295, 0.1844, 0.9123]], "relaxed_in": "r²SCAN", "starting_structure": "a guess, made by putting other elements into another crystal's structure, and relaxing or resizing it with learned potentials"}, "ground_state": {"method": "r²SCAN", "program": "dft", "energy_above_hull_meV_per_atom": 0, "magnetic_order": "none"}, "notes_on_the_results": {"notes": ["Without the coupling, neither edge is a threefold level that lies clear of the other bands, so no split-off energy is given."]}, "run_times": {"this_property": ["r²SCAN+SOC single point with band energies (36 atoms, 25 k-points, with a search for the band edges over many further k-points): 28 s on 16 vCPUs (AMD EPYC)."]}}